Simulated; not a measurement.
{"formula": "C7H9LiO9S", "space_group": "P-1", "property": "Bader charges", "method": {"name": "r²SCAN+rVV10, with Bader's analysis of the density", "program": "our DFT code", "known_error": "In our tests on over 100 crystals, our DFT code's and VASP's mean charges of an element differed by 0.01 e in the median, and by about 0.3 e at most, in perchlorates, where our DFT code's match a calculation with all the electrons."}, "notes": ["Sites are numbered by element in the order of the structure's list, and are given only where an element's atoms differ by 0.05 e or more.", "A Bader charge is not an oxidation state: in a salt it's usually smaller, and in an alloy it also counts how the atoms share the space.", "Our own script averages the atoms' charges, and gives any maximum of the density on a bond between two like atoms of a non-metal or metalloid to those atoms.", "The remaining notes are on the crystal's structure and ground state.", "The gap in r²SCAN+rVV10 is typically 20 to 30% too narrow, by our tests."], "structure": {"cell": {"a": 6.556, "b": 7.146, "c": 11.551, "alpha": 83.52, "beta": 78.67, "gamma": 68.61}, "sites": [["Li", "2i", 0.2222, 0.0243, 0.4801], ["H", "2i", -0.0054, 0.0854, 0.3256], ["H", "2i", 0.0503, 0.6353, 0.8133], ["H", "2i", 0.1418, 0.7254, 0.6033], ["H", "2i", 0.0856, 0.5984, 0.3669], ["H", "2i", 0.1581, 0.3434, 0.9007], ["H", "2i", 0.2435, 0.781, 0.1306], ["H", "2i", 0.3169, 0.6133, 0.3601], ["H", "2i", 0.3591, 0.3094, 0.3429], ["H", "2i", 0.4717, 0.3896, 0.1495], ["C", "2i", 0.1192, 0.1247, 0.1018], ["C", "2i", 0.2389, 0.1842, 0.888], ["C", "2i", 0.2312, 0.0514, 0.9859], ["C", "2i", 0.3463, 0.114, 0.778], ["C", "2i", 0.3342, 0.8416, 0.9703], ["C", "2i", 0.4555, 0.9046, 0.7633], ["C", "2i", 0.4464, 0.7707, 0.8596], ["O", "2i", 0.0331, 0.3225, 0.1078], ["O", "2i", 0.056, 0.8675, 0.5931], ["O", "2i", 0.1045, 0.0094, 0.1894], ["O", "2i", 0.1962, 0.2412, 0.5812], ["O", "2i", 0.2416, 0.484, 0.6957], ["O", "2i", 0.241, 0.5376, 0.331], ["O", "2i", 0.328, 0.7066, 0.0591], ["O", "2i", 0.4355, 0.1568, 0.344], ["O", "2i", 0.4348, 0.7656, 0.4105], ["S", "2i", 0.3369, 0.2793, 0.6534]], "relaxed_in": "r²SCAN+rVV10", "starting_structure": "a measured one from the Crystallography Open Database"}, "values": {"mean_charges_e": {"Li": 0.91, "H": 0.53, "C": 0.38, "O": -1.3, "S": 3.38}, "charges_of_unlike_sites_e": {"H1": 0.64, "H2": 0.65, "H3": 0.62, "H4": 0.63, "H5": 0.13, "H6": 0.64, "H7": 0.63, "H8": 0.67, "H9": 0.14, "C1": 1.58, "C2": 0.01, "C3": 0.02, "C4": -0.18, "C5": 0.62, "C6": 0.62, "C7": 0.02, "O1": -1.21, "O2": -1.3, "O3": -1.25, "O4": -1.43, "O5": -1.42, "O6": -1.25, "O7": -1.2, "O8": -1.26, "O9": -1.43}, "mean_basin_volumes_Å3": {"Li": 3.2, "H": 2.5, "C": 8.6, "O": 17.2, "S": 5.1}}, "ground_state": {"method": "r²SCAN+rVV10", "program": "our DFT code", "energy_above_hull_meV_per_atom": 110, "magnetic_order": "none"}, "notes_on_the_results": {"notes": ["The remaining notes are on the crystal's structure and ground state.", "Its volume ends 7% smaller than in the measured structure from which it began. The calculation leaves out thermal and zero-point expansion."]}, "run_times": {"this_property": ["Our DFT code, r²SCAN+rVV10 single point with Bader charges (54 atoms, 90 k-points): 27 s on 16 vCPUs (AMD EPYC)."]}}